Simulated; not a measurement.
{"formula": "EuNi5In", "space_group": "R-3m", "property": "magnetic moments under pressure", "method": {"name": "r²SCAN, from cells of slightly less and more volume with the shape and atoms relaxed, at 0 K", "program": "dft", "known_error": "In our tests of r²SCAN on three strongly magnetic metals, the net moment's fall with pressure was within 12% of the measured one in two of them, but three times too small in YFe₂, and in 29 crystals whose d ln m/d ln V was 1 or more, another meta-GGA found no magnetic order in half, and typically differed by a factor of two in the rest."}, "notes": ["The remaining notes are on the crystal's structure and ground state.", "r²SCAN puts Eu's filled 4f levels too high, which narrows the gap of a compound of divalent Eu or closes it, and its volume can be 5% too small. It also binds trivalent Eu too weakly, by about 0.6 eV for each Eu atom beyond its usual error, in our test against measurement.", "r²SCAN can give a metal moments that are too large, or that the real one lacks, and can choose the wrong order."], "structure": {"cell": {"a": 4.88, "c": 29.474}, "sites": [["Eu", "3a", 0, 0, 0], ["Eu", "3b", 0, 0, 0.5], ["Ni", "6c", 0, 0, 0.1662], ["Ni", "6c", 0, 0, 0.3001], ["Ni", "18h", 0.1659, 0.8341, 0.9007], ["In", "6c", 0, 0, 0.3896]], "relaxed_in": "r²SCAN", "starting_structure": "a measured one from the Crystallography Open Database"}, "values": {"log_moment_slope_with_log_volume": 0.67, "hydrostatic_bulk_modulus_GPa": 127}, "ground_state": {"method": "r²SCAN", "program": "dft", "energy_above_hull_meV_per_atom": 8, "magnetic_order": "ferrimagnetic"}, "notes_on_the_results": {"notes": ["With 2% less and more volume (steps of 0.02 in ln V), and the shape and atoms relaxed, in the same magnetic order, the pressure changes by +2.68 and −2.41 GPa, which is a bulk modulus of 127 GPa. Each 1% of volume changes a by 0.33% and c by 0.34%.", "The integral of the spin density's size, which is 1.31 μB per atom, changes by −1.28% when squeezed and by +1.42% when stretched, so d ln m/d ln V is 0.67. The net moment changes by +0.065 and −0.078 μB per formula unit."]}, "run_times": {"this_property": ["r²SCAN relaxation in a fixed cell, 5 runs (14 atoms, 400 k-points, spin-polarised): from 17 s (2 steps) to 70 s (4 steps) on 16 vCPUs, summing to 3.2 min."]}}